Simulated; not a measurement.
{"material": "RhSn₂ on GaN(000-1)", "family": "contacts to nitride semiconductors", "design": {"semiconductor": "GaN", "face": "(000-1)", "contact": "RhSn2"}, "name": "RhSn₂ on GaN(000-1)", "semiconductor": "GaN", "semiconductor_face": "(000-1)", "contact": "RhSn2", "contact_structure": "relaxed from COD 1523795", "contact_space_group": "I4/mcm", "spin": "none, so any magnetic order is left out", "terminating_element": null, "segregated_element": null, "method": "Periodic cells of alternating semiconductor and contact, each with two interfaces and its own orientation of the contact, which takes the strain. The learned potential PET-MAD chose each cell's endings and arrangement. Our DFT code then relaxed all but the semiconductor's middle in r²SCAN (PAW, 480 eV). A barrier joins r²SCAN's Fermi level to the bulk's HSE06 band edges through the electrostatic potential in that middle, with spin–orbit coupling in the valence edge. It is the named face's, and the interface energy is the mean of that face's and the opposite one's. The interface energy is against the bulk semiconductor and the strained contact, whose strain energy is the learned potential's, at the chemical potentials given, which are in the middle of any range that is left free, and against the pure element for any added atoms. That with no reservoir has each cell at the potentials that favour it least, of those that the two crystals allow. A relaxation has settled once its forces are under 0.12 eV/Å and the next step promises under 0.03 eV, or once they are under 0.35 eV/Å and two steps have gained under 0.03 eV.", "check_against_measurements": {"summary": "This method failed its comparison with measurements on such contacts. Against published electron barriers of 13 contacts on GaN and AlN, it was 1.16 eV off (root mean square), though studies of n-type and p-type layers differ by more than that among themselves. Within one study, the difference between two contacts was 1.00 eV off, which is worse than the 0.42 eV of predicting none. AlGaN₂, BN, most compounds and interface energies are unchecked. That comparison came before the search was made to favour stoichiometric faces, and a rerun of most of its cases was still worse than predicting none. The calculated gaps of GaN and AlN are 3.15 and 5.61 eV, against a measured 3.43 (Liu et al., MRS Proceedings) and 6.02 (Physical Review B 82, 075208, 2010). So these values are this method's, and aren't known to be a real contact's.", "properties": {}}, "notes": ["on this polar face the barrier is rough, as the potential's slope in the semiconductor's middle is followed in a straight line to the face", "every interface is clean and at 0 K; the search lets the outer 3 to 4 Å of each crystal mix, which for a reactive metal can take up most or all of the contact, as that may be only 11 Å thick", "the search is short and can miss the lowest arrangement, and the barriers have no image lowering or band bending", "the k-mesh is shifted to leave out the zone's centre, so states at a band's very edge aren't sampled; a negative barrier means that the Fermi level lies in the band, and its size is rough", "VASP supplied the band edges' small steps from the k-mesh to the true extrema, and the spin–orbit shift", "in choosing the cells, any more or less N than a stoichiometric face has was priced at whichever end of the semiconductor's range of chemical potentials favours it least", "the search could add or remove outer atoms, so the element that meets the contact needn't be the one that usually ends this face"], "electron_barrier_eV": 1.97, "hole_barrier_eV": 1.18, "hse06_band_gap_eV": 3.15, "interface_energy_J_per_m2": 1.5, "interface_energy_with_no_reservoir_J_per_m2": 1.63, "values_are": "means over the cells", "cells_without_a_result": 0, "barrier_standard_error_eV": 0.22, "barrier_standard_error_is": "from these cells' scatter", "chemical_potentials_against_the_elements_eV": {"Ga": -0.65, "N": -0.65, "Rh": -0.66, "Sn": -0.33}, "cells": [{"contact_face": "(100)", "contact_strains_percent": [-0.9, -3.4], "area_angstrom2": 35.2, "formula": "Ga36N36Rh11Sn18", "electron_barrier_eV": 2.11, "hole_barrier_eV": 1.04, "interface_energy_J_per_m2": 1.5, "rough_electron_barrier_at_the_opposite_face_eV": 0.34, "k_mesh": [6, 4, 1], "largest_force_eV_per_angstrom": 0.107, "relaxation_settled": true, "thickest_mixed_layer_angstrom": 0.0, "contact_atoms": 29, "contact_atoms_over_3.6_angstrom_from_the_semiconductors": 22, "structure_from_the_learned_potential": {"lattice_angstrom": [[4.783, 2.761, 0.0], [-3.188, 5.523, 0.0], [-0.768, -1.266, 39.615]], "species": ["Sn", "Sn", "Rh", "Rh", "Sn", "Sn", "Sn", "Sn", "Rh", "Ga", "Ga", "Ga", "Ga", "N", "N", "N", "N", "Ga", "Ga", "Ga", "Ga", "N", "N", "N", "N", "Ga", "Ga", "Ga", "Ga", "N", "N", "N", "N", "Ga", "Ga", "Ga", "Ga", "N", "N", "N", "N", "Ga", "Ga", "Ga", "Ga", "N", "N", "N", "N", "Ga", "Ga", "Ga", "Ga", "N", "N", "N", "N", "Ga", "Ga", "Ga", "Ga", "N", "N", "N", "N", "Ga", "Ga", "Ga", "Ga", "N", "N", "N", "N", "Ga", "Ga", "Ga", "Ga", "N", "N", "N", "N", "Sn", "Sn", "Rh", "Rh", "Rh", "Rh", "Sn", "Sn", "Sn", "Sn", "Rh", "Rh", "Sn", "Sn", "Sn", "Sn", "Rh", "Rh", "Sn", "Sn"], "cartesian_positions_angstrom": [[0.622, 5.12, -16.556], [-0.726, 2.01, -16.543], [-1.647, 6.322, -15.609], [0.756, 7.716, -15.398], [-1.795, 3.751, -14.402], [1.73, 3.36, -14.396], [-0.028, 6.108, -13.384], [-0.022, 0.979, -13.24], [-0.016, 3.571, -12.47], [0.014, -0.002, -10.724], [3.176, 5.508, -10.713], [1.615, 2.744, -10.719], [-0.006, 5.538, -10.646], [1.603, 6.444, -10.08], [0.004, 3.688, -10.041], [3.184, 3.674, -10.075], [1.595, 0.925, -10.04], [3.185, 3.675, -8.096], [1.599, 6.443, -8.092], [1.591, 0.92, -8.077], [0.002, 3.676, -8.052], [0.004, 5.522, -7.474], [3.186, 5.515, -7.476], [4.779, 2.757, -7.476], [1.596, 2.758, -7.465], [-1.595, 2.758, -5.5], [0.002, 5.524, -5.499], [-0.001, -0.001, -5.504], [1.597, 2.76, -5.495], [1.596, 6.442, -4.882], [-1.595, 6.44, -4.883], [3.189, 3.68, -4.881], [-0.001, 3.681, -4.884], [1.594, 6.443, -2.917], [-1.594, 6.443, -2.917], [3.188, 3.682, -2.917], [0.0, 3.682, -2.917], [-1.594, 2.761, -2.277], [0.0, 5.522, -2.277], [0.0, 0.0, -2.277], [1.594, 2.761, -2.277], [-1.594, 2.761, -0.32], [0.0, 5.522, -0.32], [0.0, 0.0, -0.32], [1.594, 2.761, -0.32], [1.594, 6.443, 0.32], [-1.594, 6.443, 0.32], [3.188, 3.682, 0.32], [0.0, 3.682, 0.32], [1.594, 6.443, 2.277], [-1.594, 6.443, 2.277], [3.188, 3.682, 2.277], [0.0, 3.682, 2.277], [-1.594, 2.761, 2.917], [0.0, 5.522, 2.917], [0.0, 0.0, 2.917], [1.594, 2.761, 2.917], [-1.591, 2.761, 4.871], [0.001, 5.525, 4.874], [0.0, 0.003, 4.874], [1.594, 2.767, 4.872], [1.599, 6.443, 5.502], [-1.594, 6.45, 5.502], [3.186, 3.683, 5.51], [-0.002, 3.683, 5.51], [1.606, 6.439, 7.458], [1.593, 0.937, 7.458], [-0.005, 3.684, 7.472], [3.185, 3.682, 7.472], [-0.002, 5.533, 8.071], [-3.183, 5.52, 8.071], [1.587, 2.772, 8.115], [3.191, 5.516, 8.115], [-3.15, 5.506, 10.023], [0.001, 5.57, 10.024], [3.187, 5.507, 10.095], [1.575, 2.776, 10.096], [1.589, 0.933, 10.664], [1.599, 6.438, 10.666], [3.213, 3.649, 10.677], [-0.021, 3.727, 10.679], [3.5, 3.092, 12.756], [-0.364, 4.256, 12.759], [1.529, 1.019, 12.793], [1.631, 6.344, 12.792], [-0.821, 2.292, 14.511], [1.567, 3.675, 14.516], [1.471, 1.092, 15.347], [1.671, 6.258, 15.346], [3.289, 3.453, 16.542], [-0.15, 3.896, 16.543], [-2.415, 5.054, 17.535], [-0.023, 6.434, 17.596], [0.892, 2.104, 18.63], [2.249, 5.245, 18.627], [3.846, 2.496, 19.79], [-0.705, 4.853, 19.793], [1.575, 3.674, 20.915], [-0.818, 2.292, 20.773], [1.678, 6.226, 21.9], [1.468, 1.127, 21.911]]}, "structure_relaxed_in_r2scan": {"lattice_angstrom": [[4.783, 2.761, 0.0], [-3.188, 5.523, 0.0], [-0.795, -1.208, 39.726]], "species": ["Sn", "Sn", "Rh", "Rh", "Sn", "Sn", "Sn", "Sn", "Rh", "Ga", "Ga", "Ga", "Ga", "N", "N", "N", "N", "Ga", "Ga", "Ga", "Ga", "N", "N", "N", "N", "Ga", "Ga", "Ga", "Ga", "N", "N", "N", "N", "Ga", "Ga", "Ga", "Ga", "N", "N", "N", "N", "Ga", "Ga", "Ga", "Ga", "N", "N", "N", "N", "Ga", "Ga", "Ga", "Ga", "N", "N", "N", "N", "Ga", "Ga", "Ga", "Ga", "N", "N", "N", "N", "Ga", "Ga", "Ga", "Ga", "N", "N", "N", "N", "Ga", "Ga", "Ga", "Ga", "N", "N", "N", "N", "Sn", "Sn", "Rh", "Rh", "Rh", "Rh", "Sn", "Sn", "Sn", "Sn", "Rh", "Rh", "Sn", "Sn", "Sn", "Sn", "Rh", "Rh", "Sn", "Sn"], "cartesian_positions_angstrom": [[0.648, 5.054, -16.571], [-0.702, 1.93, -16.547], [-1.617, 6.258, -15.685], [0.773, 7.654, -15.334], [-1.754, 3.699, -14.479], [1.713, 3.27, -14.444], [0.023, 6.01, -13.409], [-0.054, 0.918, -13.263], [-0.025, 3.494, -12.478], [0.004, 0.028, -10.758], [3.158, 5.534, -10.727], [1.607, 2.774, -10.716], [-0.014, 5.564, -10.683], [1.592, 6.472, -10.077], [-0.005, 3.716, -10.047], [3.177, 3.702, -10.066], [1.591, 0.947, -10.04], [3.183, 3.694, -8.104], [1.596, 6.46, -8.106], [1.59, 0.935, -8.091], [-0.001, 3.691, -8.068], [0.002, 5.535, -7.472], [3.185, 5.534, -7.472], [4.776, 2.774, -7.472], [1.592, 2.774, -7.464], [-1.599, 2.766, -5.503], [-0.002, 5.529, -5.503], [-0.004, 0.006, -5.507], [1.593, 2.767, -5.5], [1.592, 6.449, -4.882], [-1.597, 6.447, -4.882], [3.187, 3.687, -4.88], [-0.003, 3.687, -4.883], [1.594, 6.443, -2.917], [-1.594, 6.443, -2.917], [3.188, 3.682, -2.917], [0.0, 3.682, -2.917], [-1.594, 2.761, -2.277], [0.0, 5.522, -2.277], [0.0, 0.0, -2.277], [1.594, 2.761, -2.277], [-1.594, 2.761, -0.32], [0.0, 5.522, -0.32], [0.0, 0.0, -0.32], [1.594, 2.761, -0.32], [1.594, 6.443, 0.32], [-1.594, 6.443, 0.32], [3.188, 3.682, 0.32], [0.0, 3.682, 0.32], [1.594, 6.443, 2.277], [-1.594, 6.443, 2.277], [3.188, 3.682, 2.277], [0.0, 3.682, 2.277], [-1.594, 2.761, 2.917], [0.0, 5.522, 2.917], [0.0, 0.0, 2.917], [1.594, 2.761, 2.917], [-1.594, 2.759, 4.873], [-0.002, 5.523, 4.877], [-0.002, 0.001, 4.877], [1.591, 2.766, 4.873], [1.597, 6.441, 5.497], [-1.596, 6.45, 5.498], [3.185, 3.682, 5.506], [-0.003, 3.682, 5.507], [1.604, 6.437, 7.454], [1.592, 0.938, 7.455], [-0.005, 3.684, 7.47], [3.183, 3.681, 7.469], [-0.004, 5.533, 8.063], [-3.185, 5.52, 8.061], [1.586, 2.773, 8.113], [3.191, 5.515, 8.11], [-3.146, 5.502, 10.011], [-0.002, 5.577, 10.015], [3.188, 5.506, 10.089], [1.576, 2.777, 10.095], [1.586, 0.936, 10.653], [1.6, 6.435, 10.655], [3.22, 3.645, 10.68], [-0.023, 3.733, 10.678], [3.511, 3.104, 12.752], [-0.375, 4.238, 12.75], [1.52, 1.008, 12.8], [1.639, 6.338, 12.8], [-0.815, 2.29, 14.573], [1.569, 3.684, 14.516], [1.476, 1.106, 15.352], [1.673, 6.247, 15.355], [3.269, 3.439, 16.572], [-0.12, 3.918, 16.573], [-2.414, 5.061, 17.479], [-0.026, 6.438, 17.716], [0.913, 2.12, 18.67], [2.231, 5.242, 18.66], [3.834, 2.496, 19.842], [-0.696, 4.853, 19.836], [1.578, 3.659, 21.096], [-0.829, 2.299, 20.733], [1.67, 6.219, 21.957], [1.448, 1.114, 21.957]]}}, {"contact_face": "(110)", "contact_strains_percent": [5.2, -3.4], "area_angstrom2": 26.4, "formula": "Ga27N27Rh6Sn13", "electron_barrier_eV": 2.27, "hole_barrier_eV": 0.88, "interface_energy_J_per_m2": 1.42, "rough_electron_barrier_at_the_opposite_face_eV": 0.45, "k_mesh": [6, 6, 1], "largest_force_eV_per_angstrom": 0.096, "relaxation_settled": true, "thickest_mixed_layer_angstrom": 0.0, "contact_atoms": 19, "contact_atoms_over_3.6_angstrom_from_the_semiconductors": 14, "structure_from_the_learned_potential": {"lattice_angstrom": [[4.783, 2.761, 0.0], [-4.783, 2.761, 0.0], [-1.592, 0.937, 38.973]], "species": ["Sn", "Sn", "Sn", "Ga", "Ga", "N", "N", "N", "Ga", "Ga", "Ga", "Ga", "N", "N", "N", "Ga", "Ga", "Ga", "N", "N", "N", "Ga", "Ga", "Ga", "N", "N", "N", "Ga", "Ga", "Ga", "N", "N", "N", "Ga", "Ga", "Ga", "N", "N", "N", "Ga", "Ga", "Ga", "N", "N", "N", "Ga", "Ga", "Ga", "N", "N", "N", "Ga", "Ga", "Ga", "N", "N", "N", "Sn", "Sn", "Rh", "Rh", "Sn", "Sn", "Sn", "Sn", "Rh", "Rh", "Sn", "Sn", "Sn", "Sn", "Rh", "Rh"], "cartesian_positions_angstrom": [[-4.778, 2.752, -14.158], [1.645, 2.682, -13.288], [-1.625, 2.82, -13.29], [1.591, 2.768, -10.641], [-1.585, 2.746, -10.638], [1.578, 0.906, -10.075], [-0.002, 3.705, -10.058], [3.213, 3.66, -10.058], [0.004, -0.004, -10.779], [1.584, 0.911, -8.087], [-1.583, 0.91, -8.078], [-0.0, 3.691, -8.078], [0.002, -0.003, -7.457], [-1.596, 2.758, -7.483], [1.594, 2.756, -7.482], [-1.594, 2.76, -5.503], [0.001, -0.001, -5.491], [1.594, 2.759, -5.503], [-3.187, 3.681, -4.882], [3.186, 3.681, -4.883], [-0.0, 3.678, -4.883], [-3.188, 3.682, -2.917], [3.188, 3.682, -2.917], [0.0, 3.682, -2.917], [-1.594, 2.761, -2.277], [0.0, 0.0, -2.277], [1.594, 2.761, -2.277], [-1.594, 2.761, -0.32], [0.0, 0.0, -0.32], [1.594, 2.761, -0.32], [-3.188, 3.682, 0.32], [3.188, 3.682, 0.32], [0.0, 3.682, 0.32], [-3.188, 3.682, 2.277], [3.188, 3.682, 2.277], [0.0, 3.682, 2.277], [-1.594, 2.761, 2.917], [0.0, 0.0, 2.917], [1.594, 2.761, 2.917], [-1.593, 2.763, 4.872], [0.0, 0.003, 4.872], [1.596, 2.764, 4.874], [-3.188, 3.683, 5.504], [3.189, 3.684, 5.509], [-0.0, 3.684, 5.505], [1.595, 0.921, 7.464], [-0.002, 3.687, 7.464], [-1.592, 0.925, 7.473], [1.587, 2.76, 8.086], [0.007, 5.523, 8.098], [-1.594, 2.772, 8.098], [1.648, 2.797, 10.041], [4.727, 2.797, 10.064], [-1.595, 2.703, 10.064], [3.183, 3.684, 10.689], [-0.001, 3.696, 10.668], [-3.182, 3.68, 10.669], [0.111, 3.528, 12.769], [1.51, 1.098, 12.768], [-1.584, 3.69, 14.724], [-3.975, 2.314, 14.726], [-1.584, 0.93, 14.889], [1.561, 1.013, 16.848], [0.058, 3.612, 16.844], [-1.58, 0.927, 18.174], [-1.578, 3.693, 19.112], [-3.968, 2.311, 19.113], [0.809, 2.311, 19.812], [3.961, 2.381, 21.347], [-2.336, 2.241, 21.349], [0.81, 2.306, 22.787], [-3.968, 2.306, 23.552], [-1.581, 3.697, 23.554]]}, "structure_relaxed_in_r2scan": {"lattice_angstrom": [[4.783, 2.761, 0.0], [-4.783, 2.761, 0.0], [-1.706, 0.867, 38.969]], "species": ["Sn", "Sn", "Sn", "Ga", "Ga", "N", "N", "N", "Ga", "Ga", "Ga", "Ga", "N", "N", "N", "Ga", "Ga", "Ga", "N", "N", "N", "Ga", "Ga", "Ga", "N", "N", "N", "Ga", "Ga", "Ga", "N", "N", "N", "Ga", "Ga", "Ga", "N", "N", "N", "Ga", "Ga", "Ga", "N", "N", "N", "Ga", "Ga", "Ga", "N", "N", "N", "Ga", "Ga", "Ga", "N", "N", "N", "Sn", "Sn", "Rh", "Rh", "Sn", "Sn", "Sn", "Sn", "Rh", "Rh", "Sn", "Sn", "Sn", "Sn", "Rh", "Rh"], "cartesian_positions_angstrom": [[-4.767, 2.762, -14.094], [1.657, 2.714, -13.298], [-1.617, 2.831, -13.298], [1.588, 2.773, -10.667], [-1.586, 2.744, -10.667], [1.581, 0.911, -10.079], [-0.007, 3.699, -10.052], [3.204, 3.662, -10.05], [-0.002, -0.004, -10.785], [1.583, 0.912, -8.1], [-1.587, 0.909, -8.085], [-0.004, 3.69, -8.086], [0.001, -0.002, -7.455], [-1.599, 2.758, -7.477], [1.59, 2.756, -7.477], [-1.597, 2.76, -5.506], [0.0, -0.001, -5.495], [1.593, 2.758, -5.506], [-3.188, 3.681, -4.88], [3.186, 3.681, -4.882], [-0.001, 3.678, -4.882], [-3.188, 3.682, -2.917], [3.188, 3.682, -2.917], [0.0, 3.682, -2.917], [-1.594, 2.761, -2.277], [0.0, 0.0, -2.277], [1.594, 2.761, -2.277], [-1.594, 2.761, -0.32], [0.0, 0.0, -0.32], [1.594, 2.761, -0.32], [-3.188, 3.682, 0.32], [3.188, 3.682, 0.32], [0.0, 3.682, 0.32], [-3.188, 3.682, 2.277], [3.188, 3.682, 2.277], [0.0, 3.682, 2.277], [-1.594, 2.761, 2.917], [0.0, 0.0, 2.917], [1.594, 2.761, 2.917], [-1.594, 2.762, 4.877], [-0.001, 0.002, 4.877], [1.594, 2.764, 4.878], [-3.189, 3.683, 5.501], [3.189, 3.684, 5.506], [-0.001, 3.684, 5.501], [1.593, 0.921, 7.461], [-0.003, 3.687, 7.461], [-1.592, 0.925, 7.469], [1.588, 2.761, 8.082], [0.005, 5.524, 8.094], [-1.594, 2.771, 8.091], [1.643, 2.796, 10.036], [4.728, 2.796, 10.062], [-1.598, 2.706, 10.057], [3.182, 3.685, 10.686], [-0.005, 3.696, 10.668], [-3.181, 3.681, 10.668], [0.1, 3.526, 12.767], [1.53, 1.106, 12.767], [-1.578, 3.687, 14.734], [-3.975, 2.319, 14.73], [-1.578, 0.934, 14.958], [1.583, 1.009, 16.853], [0.05, 3.626, 16.853], [-1.575, 0.935, 18.155], [-1.566, 3.682, 19.13], [-3.977, 2.332, 19.123], [0.82, 2.316, 19.794], [3.98, 2.4, 21.358], [-2.317, 2.248, 21.354], [0.748, 2.282, 22.797], [-3.878, 2.164, 23.563], [-1.669, 3.847, 23.574]]}}, {"contact_face": "(112)", "contact_strains_percent": [5.2, 2.8], "area_angstrom2": 52.8, "formula": "Ga54N54Rh12Sn24", "electron_barrier_eV": 1.54, "hole_barrier_eV": 1.61, "interface_energy_J_per_m2": 1.57, "rough_electron_barrier_at_the_opposite_face_eV": 0.63, "k_mesh": [6, 4, 1], "largest_force_eV_per_angstrom": 0.084, "relaxation_settled": true, "thickest_mixed_layer_angstrom": 0.0, "contact_atoms": 36, "contact_atoms_over_3.6_angstrom_from_the_semiconductors": 25, "structure_from_the_learned_potential": {"lattice_angstrom": [[4.783, 2.761, 0.0], [-4.783, 8.284, 0.0], [3.539, -1.619, 38.073]], "species": ["Sn", "Sn", "Rh", "Rh", "Sn", "Sn", "Rh", "Rh", "Sn", "Sn", "Sn", "Ga", "Ga", "N", "Ga", "Ga", "N", "N", "Ga", "Ga", "N", "N", "N", "Ga", "Ga", "Ga", "Ga", "N", "Ga", "N", "Ga", "N", "N", "N", "N", "Ga", "Ga", "Ga", "Ga", "Ga", "Ga", "N", "N", "N", "N", "N", "N", "Ga", "Ga", "Ga", "Ga", "Ga", "Ga", "N", "N", "N", "N", "N", "N", "Ga", "Ga", "Ga", "Ga", "Ga", "Ga", "N", "N", "N", "N", "N", "N", "Ga", "Ga", "Ga", "Ga", "Ga", "Ga", "N", "N", "N", "N", "N", "N", "Ga", "Ga", "Ga", "Ga", "Ga", "Ga", "N", "N", "N", "N", "N", "N", "Ga", "Ga", "Ga", "Ga", "Ga", "Ga", "N", "N", "N", "N", "N", "N", "Ga", "Ga", "Ga", "Ga", "Ga", "Ga", "N", "N", "N", "N", "N", "N", "Sn", "Sn", "Sn", "Sn", "Rh", "Rh", "Sn", "Rh", "Rh", "Sn", "Sn", "Sn", "Sn", "Sn", "Rh", "Sn", "Rh", "Sn", "Sn", "Sn", "Rh", "Sn", "Rh", "Sn", "Sn"], "cartesian_positions_angstrom": [[-1.029, 4.92, -15.756], [0.567, 2.144, -15.75], [0.993, 7.027, -15.726], [3.421, 2.807, -15.72], [-1.596, 8.273, -14.459], [2.025, 4.834, -14.133], [-0.313, 6.021, -13.417], [1.88, 2.227, -13.413], [-3.226, 5.506, -13.344], [-4.792, 8.24, -13.338], [-0.441, 3.418, -12.959], [-0.007, 5.57, -10.895], [1.634, 2.725, -10.891], [0.057, 3.711, -10.077], [4.766, 2.763, -10.669], [1.592, 8.261, -10.668], [1.586, 6.431, -10.066], [3.177, 3.672, -10.065], [-1.576, 2.766, -10.556], [-1.61, 8.272, -10.489], [-0.009, 9.194, -10.055], [-1.603, 6.43, -10.052], [1.582, 0.912, -10.05], [1.583, 6.431, -8.089], [3.176, 3.672, -8.089], [-1.588, 6.422, -8.07], [1.582, 0.931, -8.069], [-1.584, 2.764, -7.494], [0.005, 9.203, -8.05], [-1.6, 8.277, -7.478], [0.027, 3.694, -8.117], [1.593, 8.273, -7.467], [4.776, 2.759, -7.466], [0.002, 5.518, -7.46], [1.594, 2.759, -7.459], [1.596, 8.278, -5.495], [-1.596, 8.281, -5.498], [3.194, 5.524, -5.516], [0.004, 5.519, -5.497], [-0.002, 0.002, -5.494], [1.594, 2.764, -5.497], [-0.001, 9.202, -4.882], [-3.188, 9.203, -4.88], [1.598, 6.439, -4.881], [-1.594, 6.441, -4.88], [3.188, 3.684, -4.881], [-0.001, 3.68, -4.878], [0.0, 9.204, -2.917], [-3.188, 9.204, -2.917], [1.594, 6.443, -2.917], [-1.594, 6.443, -2.917], [3.188, 3.682, -2.917], [0.0, 3.682, -2.917], [1.594, 8.284, -2.277], [-1.594, 8.284, -2.277], [3.188, 5.522, -2.277], [0.0, 5.522, -2.277], [0.0, 0.0, -2.277], [1.594, 2.761, -2.277], [1.594, 8.284, -0.32], [-1.594, 8.284, -0.32], [3.188, 5.522, -0.32], [0.0, 5.522, -0.32], [0.0, 0.0, -0.32], [1.594, 2.761, -0.32], [0.0, 9.204, 0.32], [-3.188, 9.204, 0.32], [1.594, 6.443, 0.32], [-1.594, 6.443, 0.32], [3.188, 3.682, 0.32], [0.0, 3.682, 0.32], [0.0, 9.204, 2.277], [-3.188, 9.204, 2.277], [1.594, 6.443, 2.277], [-1.594, 6.443, 2.277], [3.188, 3.682, 2.277], [0.0, 3.682, 2.277], [1.594, 8.284, 2.917], [-1.594, 8.284, 2.917], [3.188, 5.522, 2.917], [0.0, 5.522, 2.917], [0.0, 0.0, 2.917], [1.594, 2.761, 2.917], [1.592, 8.284, 4.866], [-1.593, 8.29, 4.867], [3.186, 5.524, 4.865], [0.001, 5.526, 4.871], [0.003, 0.004, 4.871], [1.598, 2.763, 4.867], [0.002, 9.207, 5.511], [-3.186, 9.208, 5.513], [1.595, 6.446, 5.518], [-1.599, 6.447, 5.498], [3.19, 3.686, 5.512], [-0.001, 3.678, 5.498], [-1.613, 6.452, 7.441], [-0.005, 3.666, 7.441], [3.191, 3.694, 7.464], [0.009, 9.206, 7.464], [-3.178, 9.214, 7.467], [1.598, 6.448, 7.476], [-0.023, 5.512, 8.045], [-1.583, 8.285, 8.095], [1.598, 2.776, 8.096], [0.004, 0.006, 8.095], [-3.186, 5.525, 8.125], [-1.593, 2.768, 8.126], [-0.084, 5.478, 9.954], [-4.761, 8.302, 10.041], [-1.566, 8.274, 10.052], [1.597, 2.797, 10.053], [-3.175, 5.528, 10.1], [-1.588, 2.778, 10.101], [1.514, 6.402, 10.616], [1.627, 0.944, 10.628], [3.215, 3.696, 10.701], [0.02, 9.227, 10.701], [-1.599, 6.468, 10.738], [0.016, 3.671, 10.74], [0.73, 5.954, 12.582], [1.711, 0.992, 12.776], [0.116, 9.263, 12.892], [3.291, 3.762, 12.892], [0.4, 3.344, 12.975], [-1.7, 6.964, 12.978], [-1.883, 4.438, 13.819], [-0.987, 2.348, 15.365], [-3.243, 6.263, 15.37], [-0.546, 7.096, 15.387], [1.086, 4.275, 15.388], [4.217, 2.44, 16.07], [-2.209, 4.255, 16.948], [0.554, 2.144, 17.617], [0.121, 8.366, 17.711], [-2.661, 7.709, 17.619], [2.524, 4.221, 17.712], [0.044, 5.561, 18.504], [3.579, 2.079, 19.229], [1.543, 8.213, 20.045], [1.12, 3.355, 19.988], [3.095, 5.528, 20.049], [-1.341, 7.609, 19.99], [1.039, 0.606, 20.785], [-0.247, 5.376, 21.767]]}, "structure_relaxed_in_r2scan": {"lattice_angstrom": [[4.783, 2.761, 0.0], [-4.783, 8.284, 0.0], [3.371, -1.681, 38.0]], "species": ["Sn", "Sn", "Rh", "Rh", "Sn", "Sn", "Rh", "Rh", "Sn", "Sn", "Sn", "Ga", "Ga", "N", "Ga", "Ga", "N", "N", "Ga", "Ga", "N", "N", "N", "Ga", "Ga", "Ga", "Ga", "N", "Ga", "N", "Ga", "N", "N", "N", "N", "Ga", "Ga", "Ga", "Ga", "Ga", "Ga", "N", "N", "N", "N", "N", "N", "Ga", "Ga", "Ga", "Ga", "Ga", "Ga", "N", "N", "N", "N", "N", "N", "Ga", "Ga", "Ga", "Ga", "Ga", "Ga", "N", "N", "N", "N", "N", "N", "Ga", "Ga", "Ga", "Ga", "Ga", "Ga", "N", "N", "N", "N", "N", "N", "Ga", "Ga", "Ga", "Ga", "Ga", "Ga", "N", "N", "N", "N", "N", "N", "Ga", "Ga", "Ga", "Ga", "Ga", "Ga", "N", "N", "N", "N", "N", "N", "Ga", "Ga", "Ga", "Ga", "Ga", "Ga", "N", "N", "N", "N", "N", "N", "Sn", "Sn", "Sn", "Sn", "Rh", "Rh", "Sn", "Rh", "Rh", "Sn", "Sn", "Sn", "Sn", "Sn", "Rh", "Sn", "Rh", "Sn", "Sn", "Sn", "Rh", "Sn", "Rh", "Sn", "Sn"], "cartesian_positions_angstrom": [[-0.83, 4.943, -15.733], [0.693, 2.292, -15.71], [1.284, 6.867, -15.707], [3.521, 2.953, -15.66], [-1.632, 8.3, -14.34], [2.171, 4.873, -14.074], [-0.252, 6.139, -13.361], [1.979, 2.266, -13.329], [-3.148, 5.544, -13.394], [-4.666, 8.3, -13.354], [-0.311, 3.525, -12.924], [-0.032, 5.583, -10.857], [1.618, 2.715, -10.846], [0.028, 3.707, -10.067], [4.743, 2.748, -10.707], [1.565, 8.261, -10.722], [1.571, 6.431, -10.056], [3.163, 3.674, -10.052], [-1.6, 2.762, -10.58], [-1.616, 8.275, -10.629], [-0.026, 9.188, -10.062], [-1.631, 6.439, -10.062], [1.571, 0.896, -10.058], [1.574, 6.433, -8.094], [3.168, 3.672, -8.091], [-1.608, 6.43, -8.097], [1.576, 0.917, -8.095], [-1.599, 2.761, -7.476], [-0.014, 9.196, -8.086], [-1.61, 8.275, -7.467], [0.007, 3.689, -8.109], [1.579, 8.276, -7.466], [4.767, 2.753, -7.467], [-0.016, 5.52, -7.458], [1.581, 2.752, -7.458], [1.587, 8.279, -5.504], [-1.603, 8.279, -5.505], [3.185, 5.522, -5.512], [-0.007, 5.519, -5.502], [-0.008, -0.003, -5.504], [1.587, 2.758, -5.502], [-0.007, 9.201, -4.877], [-3.195, 9.2, -4.875], [1.59, 6.44, -4.876], [-1.601, 6.44, -4.875], [3.183, 3.681, -4.877], [-0.006, 3.679, -4.874], [0.0, 9.204, -2.917], [-3.188, 9.204, -2.917], [1.594, 6.443, -2.917], [-1.594, 6.443, -2.917], [3.188, 3.682, -2.917], [0.0, 3.682, -2.917], [1.594, 8.284, -2.277], [-1.594, 8.284, -2.277], [3.188, 5.522, -2.277], [0.0, 5.522, -2.277], [0.0, 0.0, -2.277], [1.594, 2.761, -2.277], [1.594, 8.284, -0.32], [-1.594, 8.284, -0.32], [3.188, 5.522, -0.32], [0.0, 5.522, -0.32], [0.0, 0.0, -0.32], [1.594, 2.761, -0.32], [0.0, 9.204, 0.32], [-3.188, 9.204, 0.32], [1.594, 6.443, 0.32], [-1.594, 6.443, 0.32], [3.188, 3.682, 0.32], [0.0, 3.682, 0.32], [0.0, 9.204, 2.277], [-3.188, 9.204, 2.277], [1.594, 6.443, 2.277], [-1.594, 6.443, 2.277], [3.188, 3.682, 2.277], [0.0, 3.682, 2.277], [1.594, 8.284, 2.917], [-1.594, 8.284, 2.917], [3.188, 5.522, 2.917], [0.0, 5.522, 2.917], [0.0, 0.0, 2.917], [1.594, 2.761, 2.917], [1.592, 8.284, 4.87], [-1.594, 8.29, 4.873], [3.186, 5.523, 4.87], [-0.0, 5.524, 4.876], [0.003, 0.004, 4.877], [1.598, 2.761, 4.873], [0.003, 9.208, 5.51], [-3.185, 9.208, 5.516], [1.596, 6.446, 5.513], [-1.599, 6.448, 5.496], [3.191, 3.686, 5.51], [0.001, 3.677, 5.496], [-1.611, 6.452, 7.446], [-0.002, 3.667, 7.446], [3.192, 3.694, 7.469], [0.01, 9.207, 7.469], [-3.175, 9.216, 7.477], [1.597, 6.447, 7.475], [-0.022, 5.513, 8.036], [-1.581, 8.288, 8.098], [1.602, 2.776, 8.1], [0.006, 0.007, 8.1], [-3.186, 5.525, 8.118], [-1.593, 2.767, 8.119], [-0.087, 5.476, 9.956], [-4.764, 8.3, 10.05], [-1.562, 8.265, 10.063], [1.591, 2.805, 10.066], [-3.172, 5.527, 10.1], [-1.585, 2.779, 10.101], [1.511, 6.398, 10.613], [1.628, 0.944, 10.631], [3.217, 3.701, 10.711], [0.027, 9.227, 10.705], [-1.595, 6.457, 10.715], [0.01, 3.679, 10.72], [0.785, 5.968, 12.594], [1.682, 0.972, 12.772], [0.094, 9.217, 12.906], [3.261, 3.776, 12.915], [0.432, 3.357, 12.997], [-1.654, 6.984, 12.982], [-1.865, 4.465, 13.839], [-1.001, 2.45, 15.392], [-3.209, 6.255, 15.353], [-0.484, 7.063, 15.425], [1.096, 4.343, 15.446], [4.275, 2.469, 16.097], [-2.204, 4.271, 17.007], [0.584, 2.161, 17.681], [0.179, 8.333, 17.715], [-2.655, 7.705, 17.636], [2.64, 4.06, 17.698], [-0.007, 5.603, 18.486], [3.66, 2.043, 19.214], [1.539, 8.17, 20.091], [1.037, 3.58, 20.003], [3.076, 5.522, 20.051], [-1.339, 7.651, 19.986], [1.042, 0.569, 20.693], [-0.269, 5.408, 21.722]]}}], "notes_on_the_results": {"notes": ["the search could add or remove atoms at the chemical potentials given, as if from a reservoir, and the interface energy includes what that gained; had the two crystals been their only source, with pure elements left over, the same cells would give 1.63 J/m², or less if those elements reacted in turn"]}, "run_times": ["structure search with the learned potential PET-MAD, 3 runs (73 to 144 atoms): 349 to 857 s each on 16 vCPUs (AMD EPYC).", "r²SCAN relaxation in our DFT code, 3 runs (73 to 144 atoms): 111 to 260 s each on 16 vCPUs (AMD EPYC, Intel Xeon).", "r²SCAN single point in our DFT code (101 atoms): 366 s on 16 vCPUs (AMD EPYC).", "r²SCAN single point in our DFT code, 2 runs (73 to 144 atoms): 94 to 203 s each on 16 vCPUs (AMD EPYC, Intel Xeon)."]}